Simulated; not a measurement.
{"formula": "ZnMnS2", "space_group": "P3m1", "property": "infrared spectrum", "method": {"name": "r²SCAN, from the harmonic vibrations at Γ and the Born charges, with those charges from Berry phases, and with the electronic permittivity in HSE06", "program": "dft", "known_error": "In our tests of r²SCAN on 200 measured infrared and Raman lines of 41 crystals, half of the frequencies were within 1.6% and nine in ten within 7%, soft ones worst, but no intensity was compared with a measurement; none of those tests was on a magnet."}, "notes": ["By symmetry, the optical modes are 3A1 + 3E, seen in both Raman and infrared spectra.", "Only a few kinds of bond are examined in naming a mode's motion, so it may also stretch others.", "The magnetic order has less symmetry than the atoms, and the modes are averaged over its domains, so any splitting that it causes is left out.", "The lines are at their harmonic, transverse frequencies. Stability away from Γ wasn't calculated. Intensities are areas, averaged over directions and for a mole of the formula as it's written. A relative one has the largest as 100. Brackets give the direction of the field that is absorbed. Only the main shares of the kinetic energy are given.", "The remaining notes are on the crystal's structure and ground state.", "r²SCAN can choose the wrong magnetic order, or give one to a crystal that really has none."], "caution": "Some of these results are doubtful; see the notes after them.", "values": {"infrared_active_lines": 6, "strongest_line_cm-1": 262, "its_intensity_km_per_mol": 393, "total_intensity_km_per_mol": 1053, "highest_polar_longitudinal_frequency_cm-1": 348, "lines": [{"frequency_cm-1": 67, "symmetry": "E (⊥ c)", "relative_intensity": 0, "raman_active": true, "kinetic_energy": "Mn 36%, Zn 35%, S 29%"}, {"frequency_cm-1": 198, "symmetry": "A1 (∥ c)", "relative_intensity": 2, "raman_active": true, "kinetic_energy": "Zn 53%, Mn 40%"}, {"frequency_cm-1": 262, "symmetry": "E (⊥ c)", "relative_intensity": 100, "raman_active": true, "kinetic_energy": "S 70%, Zn 29%", "motion": "stretches Zn–S"}, {"frequency_cm-1": 276, "symmetry": "A1 (∥ c)", "relative_intensity": 92, "raman_active": true, "kinetic_energy": "S 64%, Mn 27%", "motion": "stretches Mn–S and Zn–S"}, {"frequency_cm-1": 299, "symmetry": "E (⊥ c)", "relative_intensity": 73, "raman_active": true, "kinetic_energy": "S 66%, Mn 34%", "motion": "stretches Mn–S"}, {"frequency_cm-1": 317, "symmetry": "A1 (∥ c)", "relative_intensity": 0, "raman_active": true, "kinetic_energy": "S 95%"}]}, "structure": {"cell": {"a": 3.851, "c": 6.393}, "sites": [["Zn", "1a", 0, 0, 0], ["Mn", "1b", "1/3", "2/3", 0.4988], ["S", "1a", 0, 0, 0.6338], ["S", "1b", "1/3", "2/3", 0.1204]], "relaxed_in": "r²SCAN", "starting_structure": "a calculated one from the Materials Project"}, "ground_state": {"method": "r²SCAN", "program": "dft", "energy_above_hull_meV_per_atom": 17, "magnetic_order": "antiferromagnetic"}, "notes_on_the_results": {"notes": ["Those differ slightly, which adds to the error of any difference between the runs, and can by itself fail a check.", "The field's k-mesh was a little too coarse. So HSE06's response is corrected by half of the change that PBEsol+U shows from that mesh to a converged one, since HSE06's electronic permittivity changed by about that share in our tests. Uncorrected, the mean electronic permittivity is 5.01. In our tests HSE06's electronic permittivity was 5% below the measured one in MnO, and 7 to 25% below PBEsol+U's in four oxides.", "The second strongest line, at 276 cm⁻¹, is 92% as strong as the strongest, so a small error could make them change places.", "The Born charges, as means over directions and each element's atoms, are 2.03 for Zn, 1.85 for Mn and −1.94 for S.", "The remaining notes are on the crystal's structure and ground state.", "A non-collinear magnetic order, of which none was calculated, is likely to be lower.", "In its magnetic order, a distortion strains the crystal by up to 0.2% and shifts atoms by up to 0.02 Å, which is averaged out in the structure that is given.", "Without a U, the gap in r²SCAN of a compound with moments on an open d shell can be several times too narrow."]}, "run_times": {"this_property": ["r²SCAN finite-difference Γ-point phonons with their ground state (16 atoms, 48 k-points, spin-polarised): 5.8 min on 16 vCPUs (Intel Xeon).", "r²SCAN single point with Berry-phase polarisation, 25 runs (16 atoms, 100 k-points, spin-polarised): 16 to 68 s each on 16 vCPUs, summing to 14 min.", "HSE06 single point (16 atoms, 16 k-points, spin-polarised): 35 s on 16 vCPUs (Intel Xeon).", "HSE06 DFPT permittivity and Born charges with their ground state (16 atoms, 16 k-points, spin-polarised): 13 min on 32 vCPUs (AMD EPYC).", "PBEsol+U single point (16 atoms, 36 k-points, spin-polarised): 15 s on 4 vCPUs (AMD EPYC).", "PBEsol+U single point (16 atoms, 108 k-points, spin-polarised): 16 s on 16 vCPUs (Intel Xeon).", "PBEsol+U single point with band energies, 3 runs (16 atoms, 108 k-points, spin-polarised): from 18 s (bands at 5 k-points) to 35 s (bands at 73 k-points) on 16 vCPUs (Intel Xeon), summing to 82 s.", "PBEsol+U DFPT permittivity and Born charges with their ground state (16 atoms, 16 k-points, spin-polarised): 51 s on 16 vCPUs (AMD EPYC).", "PBEsol+U DFPT permittivity and Born charges with their ground state (16 atoms, 48 k-points, further k-points of its own for the field's response, spin-polarised): 1.7 min on 16 vCPUs (Intel Xeon).", "Together these used 13 vCPU-hours."]}}